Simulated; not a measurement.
{"formula": "MgSb2S4", "space_group": "C2/m", "property": "refractive index and optical absorption", "method": {"name": "r²SCAN+rVV10 by independent particles, moved to HSE06's gap, without excitons, local fields, phonons or spin–orbit coupling", "program": "dft", "known_error": "In our tests on 54 crystals with direct gaps over 1.2 eV, it missed the refractive index measured below the gap by 3% on average, while Abbe numbers were about a quarter too high, and absorption near the edge was often only half the measured."}, "notes": ["Local fields would lower the index and the absorption most for light polarised perpendicular to its chains. If p, d or f levels of Sb form a band edge, spin–orbit coupling mixes them, which can shrink the spread between polarisations.", "The onsets share the error of HSE06's gap. In our tests on 150 semiconductors to which it gave 1 to 4 eV, HSE06 missed the measured gap by 0.3 eV on average, and was up to about 1 eV too narrow in ionic ones.", "Coordinates of k are in the reciprocal axes of the conventional cell.", "The remaining notes are on the crystal's structure and ground state.", "The gap in r²SCAN+rVV10 is typically 20 to 30% too narrow, by our tests."], "values": {"refractive_index_at_long_wavelengths": 2.68, "electronic_permittivity": 7.17, "refractive_index_at_589_nm": 2.95, "refractive_index_at_589_nm_by_polarisation": {"at 45° from a": 2.6, "along b": 3.1, "at 27° from c": 3.11}, "birefringence_at_long_wavelengths": 0.373, "birefringence_at_589_nm": 0.508, "abbe_number": null, "onset_of_direct_absorption_at_1_per_μm_eV": 2.49, "onset_above_band_gap_eV": 0.52, "onset_of_direct_absorption_at_10_per_μm_eV": 3.1, "direct_absorption_at_589_nm_per_μm": 0, "efficiency_of_an_ideal_solar_cell_0.5_μm_thick_by_direct_absorption_percent": 9.4}, "structure": {"cell": {"a": 12.53, "b": 3.787, "c": 8.035, "beta": 108.56}, "sites": [["Mg", "2a", 0, 0, 0], ["Sb", "4i", 0.2471, 0, 0.7596], ["S", "4i", 0.1374, 0, 0.3163], ["S", "4i", 0.377, 0, 0.0636]], "relaxed_in": "r²SCAN+rVV10", "starting_structure": "a guess, made by putting other elements into another crystal's structure, and relaxing or resizing it with learned potentials"}, "ground_state": {"method": "r²SCAN+rVV10", "program": "dft", "energy_above_hull_meV_per_atom": 9, "magnetic_order": "none"}, "notes_on_the_results": {"notes": ["Every transition is moved up by 0.48 eV, which makes the least direct gap 2.47 eV, as in HSE06. The band gap in HSE06 is 1.97 eV, and without phonons nothing is absorbed between the two.", "The transition across r²SCAN+rVV10's least direct gap, at the zone-boundary point k = (1, 0, 0), is allowed: its Kane energy 2|p|²/m is 1.09 eV, as a mean over polarisations.", "Some polarisation reaches 1 per μm at 2.47 eV, and at 2.84 eV all of them do, a spread of 0.37 eV. The first polarisation lies at 18° from a and the last along b, 90° apart.", "Up to 9 eV, the mean ε₂, smoothed, has a peak of 14 at 4.8 eV.", "The mean index rises by 0.3158 from 656 to 486 nm, for an Abbe number of 6.2, which doesn't count, since the crystal absorbs at or near those wavelengths.", "Sunlight (AM1.5G) offers 15.3 mA/cm² above the band gap of 1.97 eV, of which a film 500 nm thick on a mirror, with no reflection at its front, absorbs 6.2 by direct transitions. With only the radiative loss of a perfect absorber with that gap, a film's efficiency would be 9.4%. With so indirect a gap a real film also absorbs with a phonon's help, as silicon does, and could be far more efficient."]}, "run_times": {"this_property": ["HSE06 single point with band energies (7 atoms, 108 k-points, bands at 4 k-points): 18 s on 16 vCPUs (AMD EPYC).", "r²SCAN+rVV10 single point with independent-particle optics, 2 runs (7 atoms, 120 k-points): 18 s (1 k-point for the optics, 13 empty bands) and 3.0 min (34 empty bands) on 4 vCPUs (AMD EPYC).", "Together these used 18 vCPU-minutes."]}}